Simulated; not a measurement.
{"formula": "TaS2", "space_group": "P6_3/mmc", "property": "refractive index and optical absorption", "method": {"name": "r²SCAN+rVV10 by independent particles, moved to HSE06's gap, without excitons, local fields, phonons or spin–orbit coupling", "program": "dft", "known_error": "In our test on PbTe, whose gap spin–orbit coupling nearly closes, this method falsely made it a solar cell of 28% efficiency."}, "notes": ["Spin–orbit coupling, which is left out, may change the gap and this spectrum.", "The onsets share the error of HSE06's gap. In our one test on a magnet of a 4d or 5d metal HSE06's gap was about 2 eV wider than the measured one, and in 44 magnetic insulators of 3d metals it missed by 0.7 eV on average.", "The remaining notes are on the crystal's structure and ground state.", "The ground state's two gaps alone don't show whether spin–orbit coupling has inverted the bands.", "The magnetic orders were compared without spin–orbit coupling, which is strong on Ta, and can change which is lowest.", "r²SCAN+rVV10 can choose the wrong magnetic order, or give one to a crystal that really has none."], "caution": "Some of these results are doubtful; see the notes after them.", "values": {"refractive_index_at_long_wavelengths": 5.09, "electronic_permittivity": 27.4, "refractive_index_at_589_nm": 2.66, "refractive_index_at_589_nm_by_polarisation": {"across c": 2.91, "along c": 2.15}, "birefringence_at_long_wavelengths": 2.925, "birefringence_at_589_nm": 0.874, "abbe_number": null, "onset_of_direct_absorption_at_1_per_μm_eV": 0.47, "onset_above_band_gap_eV": 0.02, "onset_of_direct_absorption_at_10_per_μm_eV": 0.59, "direct_absorption_at_589_nm_per_μm": 12, "efficiency_of_an_ideal_solar_cell_0.5_μm_thick_by_direct_absorption_percent": 12.3}, "structure": {"cell": {"a": 3.324, "c": 12.227}, "sites": [["Ta", "2b", 0, 0, 0.25], ["S", "4f", "1/3", "2/3", 0.1226]], "relaxed_in": "r²SCAN+rVV10", "starting_structure": "a measured one from the Crystallography Open Database"}, "ground_state": {"method": "r²SCAN+rVV10", "program": "dft", "energy_above_hull_meV_per_atom": 0, "magnetic_order": "antiferromagnetic"}, "notes_on_the_results": {"notes": ["Spin–orbit coupling takes much of r²SCAN+rVV10's gap, so this spectrum, which lacks it, may be far from the real one.", "Every transition is moved up by 0.24 eV, which makes the least direct gap 0.47 eV, as in HSE06. That is also its band gap, to within 0.02 eV.", "The transition across r²SCAN+rVV10's least direct gap is weak: its Kane energy 2|p|²/m is 0.39 eV, as a mean over polarisations (0.57 across c and 0.03 along c). The first transition at that point whose mean Kane energy is 1 eV or more lies 3.01 eV higher.", "The polarisations' onsets lie close together: their spread, from where one reaches 1 per μm to where all do, is 0.07 eV.", "Up to 7 eV, the mean ε₂, smoothed, has peaks of 38 at 0.7 eV, 2.7 at 2.1 eV, 8.1 at 3.6 eV and 12 at 5.5 eV.", "Light of 589 nm lies above the direct gap, so the index there is the real part of a complex one, which we haven't tested and which can change fast with the wavelength. The mean index rises by 0.4029 from 656 to 486 nm, for an Abbe number of 4.1, which doesn't count, since the crystal absorbs at or near those wavelengths.", "The mean indices, the absorption, its onsets and the efficiency are from n and k averaged over the three principal polarisations, whose permittivities are the eigenvalues of the complex tensor. The electronic permittivity is the mean of those eigenvalues in the static limit, and so needn't be the mean index squared. At 589 nm the three polarisations have indices of 2.15, 2.80 and 3.03, and coefficients 4πk/λ of 13, 15 and 9.1 per μm. The calculated state has less symmetry than the space group, so the principal polarisations aren't those that the space group singles out, and this spectrum is that of one domain. A figure across c is from ε averaged over that plane. Where the polarisations differ much, a real film or powder can be far from their mean, depending on its grains' size and orientation.", "Sunlight (AM1.5G) offers 66.8 mA/cm² above the band gap of 0.45 eV, of which a film 500 nm thick on a mirror, with no reflection at its front, absorbs 66.8. With only the radiative loss of a perfect absorber with that gap, a film's efficiency would be 12.3%. That is as uncertain as the absorption near the edge.", "The shift exceeds the gap that it corrects, so the strength of the absorption near the edge is uncertain. Where that absorption is strong, the index is uncertain too, even at long wavelengths. In a magnet one shift for all transitions is crude, and those within an ion's own shell, which colour many such crystals, are missing. Its magnetic order, with its orbitals, has less symmetry than the given structure, and so adds to any difference between polarisations. Domains, or warmth, would average that part out. Local fields would lower the index and the absorption most for light polarised perpendicular to its layers. In our tests on four layered semiconductors, that index less the one within the layers was 0.2 to 0.6 too high, so a large birefringence may be half the real one, and a small one many times too small or of the wrong sign.", "The order of its spins splits polarisations that the given structure makes alike, so the spread of the onsets is unsure, and the birefringence may owe something to that order.", "HSE06 can hold up moments and open a false gap in a compound of a 4d or 5d metal that is really a metal, as many ruthenates and molybdates are.", "The remaining notes are on the crystal's structure and ground state.", "In its magnetic order, a distortion shifts atoms by up to 0.01 Å, which is averaged out in the structure that is given.", "Calculated moments can open a gap as narrow as this crystal's in one that is really a metal, as r²SCAN's do in TaSe₂, though a real gap may also be wider."]}, "run_times": {"this_property": ["HSE06 single point with band energies, 7 runs (24 atoms, 24 k-points, spin-polarised): from 5.2 min (bands at 4 k-points) to 11 min (bands at 5 k-points) on 16 vCPUs (AMD EPYC), summing to 60 min.", "PBEsol+U single point (24 atoms, 6 k-points, spin-polarised): 27 s on 4 vCPUs (Intel Xeon).", "HSE06 single point (24 atoms, 24 k-points, spin-polarised): 4.5 min on 16 vCPUs (AMD EPYC).", "r²SCAN+rVV10 single point with independent-particle optics, 2 runs (24 atoms, 256 k-points, spin-polarised): 44 s (1 k-point for the optics, 69 empty bands) and 27 min (131 empty bands) on 16 vCPUs (AMD EPYC).", "Together these used 25 vCPU-hours."]}}